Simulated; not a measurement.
{"title": "A matched pair for the selective deposition of Mn: Mn(EtCp)₂, with aniline as the inhibitor, on TiN(100) and on Si₃N₄", "precursor": "Mn(EtCp)₂ [bis(ethylcyclopentadienyl)manganese]", "inhibitor": "aniline", "co-reactant": "H₂ [hydrogen]", "series": ["Selective deposition: each precursor, after aniline, on two surfaces. The first is bare TiN(100), and the second is amorphous Si₃N₄ with 4.3 NH₂ and 4.3 NH per nm²"], "method": "Plane-wave PAW DFT, on periodic slabs. Learned potentials quenched any glass and proposed the poses and paths, and r²SCAN+rVV10 refined the lowest, so it gives the structures, bond lengths and charges. The other functionals' energies are single points on those structures, with hybrids only where the slab has a gap. A lower pose or path may exist, and only a few sorts of first reaction were searched. On a layer those were up to three sorts at what is left of the surface, and one attack on the inhibitor.", "known_errors": "Such calculations failed our test of whether they predict a measured selectivity. A kinetic rule, which we fixed beforehand, turned their energies into a call of growth on one surface, on the other, or with no selectivity. It was right for 22 of 50 published cases (44%), where always saying “no selectivity” is right for 25. Of the 25 selective cases it got 6 and had 3 backwards, and it called 9 of the other 25 selective. Where all the functionals agreed it was right for 19 of 38. On 24 further cases it got 11, as does that same guess. This tests the slabs, the energies and that rule together, and says nothing of any one energy's accuracy. The simpler comparisons of rates that are given here weren't tested themselves, and neither they nor the methods' agreement should be read as a forecast of whether or where a film grows. Each surface is one small, ideal patch, which is taken to stay as it is. A rate is that of the most reactive site that was found, however scarce, so a face with few such sites can seem as reactive as one with many. Steps, grain boundaries, dirt, later reactions, the precursor's decomposition in the gas and the growth of nuclei are left out, so a ratio of first steps' rates isn't a film's selectivity. This method's transition states missed our check against measurements: r²SCAN+rVV10 put 18 of 19, mostly of small molecules on silicon and metals, lower against the gas than experiments do, and was off by 0.38 eV on average (76% of their mean size, or 3.7 decades in a rate at 250 °C), and rev-vdW-DF2 by 0.30 eV (59%). A second check judged r²SCAN+rVV10's mean errors by pass marks that we fixed beforehand. Its measurements are mostly of small molecules, and its desorptions mostly of weakly bound ones, near 200 K. The 55 free-energy barriers to desorption from metals were 22% off, mostly too high, which passes, but is no better than guessing one value for all (rev-vdW-DF2 was 30% off, mostly too low, and misses). Without Au and Ag r²SCAN+rVV10's error is 32%, which would miss. The 31 on bare oxides and graphite were 18% off, which passes (rev-vdW-DF2 was 29% off, and misses). The 20 prefactors of desorption were 1.5 decades off, mostly too high, which only just passes, but is no better than guessing one value for all. The 16 free-energy barriers to a first reaction on metals were 26% off, mostly too low, which misses (rev-vdW-DF2 was 26% off, mostly too low, and misses). The 14 free-energy barriers to a layer's decomposition on metals were 51% off, mostly too high, which misses, and is no better than guessing one value for all (rev-vdW-DF2 was 50% off, and misses). The worst was four times too high, in a perfect layer that left its fragments no free site, and 3 more layers gave no value. The 10 chances that a precursor reacts at a collision were 4.2 decades off, too high in 8, which misses, and is no better than guessing one value for all (rev-vdW-DF2 was 4.0 decades off, too high in 8, and misses). About half of those references are our estimates from the dose that saturates a face, whereas the calculation is for its best site. The 12 chances that H₂ or CH₄ reacts at a collision with a metal were 1.6 decades off, too high in 12, which passes (rev-vdW-DF2 was 1.0 decades off, too high in 10, and passes). The 43 full layers' densities were 27% off, which misses. On metals the outcome was right for 42 of 43 molecules that react on heating, and 18 of 27 that leave whole, which misses. Another 5 of its slowest cases hadn't ended. No rate was checked for a precursor of Mo, Ru or Hf, on a native oxide, or for any precursor on a layer. The Si₃N₄ slab isn't in its lowest form. The values here count from the slab as it was prepared, unless they say otherwise.", "definitions": "Energies are electronic ones, in eV, with no zero-point term. A binding energy, a top and a reaction energy count from the surface and the molecule apart, and are negative where they lie lower. A reaction's top is its highest saddle, or what stands in for one, and its products may lie higher still. Its barrier is that top above the whole molecule's bound state, as it's given. No barrier was searched between that state and the gas or a path's start, so the desorption barrier is taken as the binding's size. A reaction's values are those of the site where its path was followed, and its product may lie lower at another. A table of the fastest reaction's rates takes each method's own fastest at each temperature. But on a layer each reaction's way in from the gas was followed too, and gives the top where it's the harder step. A layer's loss counts from the intact layer, with any co-reactant apart. It's that of one of the better-held molecules, so a weaker one may go sooner, and the last ones later. A method that has no value for it is given r²SCAN+rVV10's in the fates. Those and the uptakes are a freshly dosed layer's, before any co-reactant. A star marks what is bound to the surface, and ·H a molecule or ligand that has taken up a hydrogen.", "rates": {"about": "Rates are by transition-state theory, from each named method's energies on r²SCAN+rVV10's structures, with a value for each temperature. The spread is the range of the methods' logarithms. rev-vdW-DF2 and optB88-vdW are close kin, so their agreement shows little. Gases are ideal, with their translation, rigid rotation, symmetry number and spin. Calculated vibrations are r²SCAN+rVV10's harmonic ones, of the whole molecule and of the surface's light atoms that it engages. A small imaginary one counts as real, and any under 50 cm⁻¹ is raised to that. Estimated vibrations come from a rule of ours, which turns a gas's rigid motions into soft vibrations and is fitted to calculated ones, so their prefactors are only typical ones. On 919 calculated states, most of them outside that fit, it misses the free energy's thermal part by 12% on average (about 13-fold in a rate at 280 °C), and by far more with bulky ligands, so it's shifted to match a like calculated state where there is one. For a bulky precursor that is bonded or reacting on an insulator's layer, that shift instead comes from fits of ours to how tightly its structure is held, made on about 4,000 calculated states. With each face left out in turn, they miss those states' thermal part by 5% on average (about threefold in a rate at 250 °C). They're less sure in the most crowded states, and at a top that is no saddle. On a conductor's layer the same fits are used, and are less sure, since they were made on insulators. They're corrected there by half of their mean miss on the clean face, for that precursor or else for others. Every site is taken to cover 0.2 nm², to match the calculated one, to ignore its neighbours and to trap each molecule that strikes it while it's empty. Desorption follows from that by detailed balance. “At once” marks a constant over kT/h, about 10¹³ s⁻¹, where this theory fails and no spread is given. A reaction's rate is how fast an unreacted site is converted for good, if that were its only reaction. A product can fall back until its by-product leaves, or until a further step uses it up, which is assumed to take a second. Only the time that a site spends unreacted is counted, so a rate can exceed that step's. A layer's group that leaves as a molecule counts as lost only once it's in the gas. An H atom that splits off an arriving molecule on a metal is assumed not to return. The rate includes the wait for a molecule, so it can't exceed the collisions, and methods that all reach that limit may still differ on the barrier. Tunnelling, other conformers and a weakly bound molecule's free gliding are left out, so the spread isn't the whole error. These are single steps on an ideal face, and not rates of growth.", "celsius": [150, 250, 350], "pressures_Pa": {"precursor": 10, "inhibitor": 100, "co-reactant": 100}}, "surfaces": {"TiN(100)": {"is": "bare TiN(100)", "work_function_eV": {"r²SCAN+rVV10": 2.79}}, "Si₃N₄": {"is": "amorphous Si₃N₄ with 4.3 NH₂ and 4.3 NH per nm²", "note": "This is one patch of 1.2 nm² of one glass, whose sites differ from each other and from other patches'. Its top has tetrahedra that share an edge, which may be unusually reactive.", "slab's_band_edges_from_the_vacuum_eV": {"r²SCAN+rVV10": {"highest_filled": -4.53, "lowest_empty": -0.76}, "HSE06-D3(BJ)": {"highest_filled": -5.15, "lowest_empty": -0.75}}}}, "precursor_on_the_clean_surfaces": {"TiN(100)": {"cell": "1.16 nm², 104 atoms before the gas, 3×3 k-points and 510 eV", "doubts": ["Some of these results are doubtful; see the notes after them."], "whole_molecule": {"held_by": "1 bond between its Mn and the face's N and 1 bond between its C and the face's Ti", "shortest_distances_Å": {"its Mn to the face's N": 1.99, "its C to the face's Ti": 2.59}, "its_most_stretched_bond": "Mn–C, by 91%", "bader_charge_of_the_bound_molecule_e": -0.35, "binding_energy_eV": {"r²SCAN+rVV10": -1.82, "rev-vdW-DF2": -1.76, "optB88-vdW": -2.03, "spread": "0.27 eV (15%)"}, "vibrations": "calculated"}, "fastest_reaction_by_r²SCAN+rVV10_at_250_C": {"doubts": ["Some of these results are doubtful; see the notes after them."], "sort": "scission of one of its C–H bonds on the face's metal atoms", "lengths_at_its_top_Å": {"C–H, parting": 1.69}, "bader_charge_of_the_gas's_atoms_at_its_end_e": -0.69, "vibrations": "calculated and estimated", "log10_prefactor_per_second_at_250_C": 12.3, "notes_on_the_results": {"doubts": ["By r²SCAN+rVV10 at 250 °C its H could return within a second, so its rate holds only if that H is carried off.", "Its product is only a shoulder just past the saddle, and no settled form of it was found.", "On its path the molecule comes near its periodic image, so the values include that contact."]}}, "other_reactions": [{"doubts": ["Some of these results are doubtful; see the notes after them."], "notes_on_the_results": {"doubts": ["One of its bonds parts where no saddle was located, so its saddle is that of another stage.", "On its path the molecule comes near its periodic image, so the values include that contact."]}}], "notes_on_the_results": {"doubts": ["The bound molecule comes within 2.7 Å of its periodic image, so its energy includes that contact.", "The bound molecule has a bond far longer than in the gas (Mn–C, by 91%), so it's only loosely called whole. Its binding, and the barriers that count from it, are those of a molecule that has already opened or partly come apart."]}}}, "inhibitor_on_the_clean_surfaces": {"TiN(100)": {"cell": "1.16 nm², 104 atoms before the gas, 3×3 k-points and 510 eV", "whole_molecule": {"held_by": "1 bond between its N and the face's Ti", "shortest_distances_Å": {"its N to the face's Ti": 2.37}, "bader_charge_of_the_bound_molecule_e": -0.05, "binding_energy_eV": {"r²SCAN+rVV10": -1.35, "rev-vdW-DF2": -1.16, "optB88-vdW": -1.31, "spread": "0.19 eV (14%)"}, "vibrations": "calculated", "desorption": {"log10_prefactor_per_second_at_250_C": 17.6, "log10_rate_constant_per_second": {"r²SCAN+rVV10": [2.8, 5.7, 7.6], "rev-vdW-DF2": [5.0, 7.5, 9.1], "optB88-vdW": [3.2, 6.0, 7.9], "spread": [2.2, 1.8]}}}, "fastest_reaction_by_r²SCAN+rVV10_at_250_C": {"equation": "aniline → NHPh* + H*, by N–H scission, with the H going to the face's N", "doubts": ["Some of these results are doubtful; see the notes after them."], "sort": "scission of its N–H bond at the face's N", "lengths_at_its_top_Å": {"N–H, parting": 1.37, "H–N, forming": 1.25}, "bader_charge_of_the_gas's_atoms_at_its_end_e": -0.31, "vibrations": "calculated and estimated", "log10_prefactor_per_second_at_250_C": 12.7, "notes_on_the_results": {"doubts": ["By r²SCAN+rVV10 at 250 °C its H could return within a second, so its rate holds only if that H is carried off."]}}, "other_reactions": [{"equation": "aniline → C₆H₆N* + H*, by C–H scission, on the face's metal atoms", "doubts": ["Some of these results are doubtful; see the notes after them."], "notes_on_the_results": {"doubts": ["Its reaction energy is that of a lower form of the product, to which no way was calculated."]}}, {"equation": "aniline → C₆H₆N* + H*, by C–H scission, with the H going to the face's N", "notes_on_the_results": {"doubts": ["At 250 °C its product mostly falls back."]}}]}, "Si₃N₄": {"cell": "1.16 nm², 105 atoms before the gas, 1×1 k-points and 510 eV", "whole_molecule": {"held_by": "1 hydrogen bond between its H and the face's N", "shortest_distances_Å": {"its H to the face's N": 2.11}, "bader_charge_of_the_bound_molecule_e": -0.02, "binding_energy_eV": {"r²SCAN+rVV10": -0.89, "rev-vdW-DF2": -0.82, "optB88-vdW": -0.97, "HSE06-D3(BJ)": -0.98, "ωB97M-V": -0.91, "spread": "0.16 eV (18%)"}, "vibrations": "calculated", "desorption": {"log10_prefactor_per_second_at_250_C": 17.1, "log10_rate_constant_per_second": {"r²SCAN+rVV10": [7.8, 9.6, 10.8], "rev-vdW-DF2": [8.7, 10.3, 11.4], "optB88-vdW": [6.8, 8.8, 10.1], "HSE06-D3(BJ)": [6.8, 8.8, 10.1], "ωB97M-V": [7.6, 9.4, 10.7], "spread": [1.9]}}}, "fastest_reaction_by_r²SCAN+rVV10_at_250_C": {"equation": "aniline → NHPh* + H*, by N–H scission, opening one of the face's Si–N bonds", "sort": "scission of its N–H bond", "lengths_at_its_top_Å": {"N–H, parting": 1.36, "N–Si, parting": 1.89, "H–N, forming": 1.26, "N–Si, forming": 2.05}, "bader_charge_of_the_gas's_atoms_at_its_end_e": -0.46, "vibrations": "calculated", "log10_prefactor_per_second_at_250_C": 11.9}, "other_reactions": [{"equation": "NH₂* + aniline → NHPh* + NH₃", "r²SCAN+rVV10": {"reaction_energy_with_the_by_product_in_the_gas_eV": -0.27}}]}}, "inhibitor_layers": {"TiN(100)": {"form": "a layer of C₆H₆N from aniline, held by N–Ti bonds (aniline → C₆H₆N* + ½ H₂)", "doubts": ["Some of these results are doubtful; see the notes after them."], "molecules_in_the_cell": 8, "height_Å": 6.5, "bonds_to_the_face": {"N–Ti": {"for_each_molecule": 1.0, "mean_Å": 1.97}}, "share_of_the_face_hidden_from_above": 0.92, "widest_opening_from_above_Å": 0.9, "widest_opening_with_one_missing_Å": 2.0, "energy_of_adding_the_first_eV": {"r²SCAN+rVV10": -1.27, "rev-vdW-DF2": -0.99, "optB88-vdW": -1.19, "spread": "0.28 eV (22%)"}, "loss_by_H₂": {"equation": "C₆H₆N* + H₂ → aniline + H*", "note": "In r²SCAN+rVV10 its top is crossed far faster than this, and the rate is set by the escape of what leaves.", "reaction_energy_with_the_by_product_adsorbed_eV": {"r²SCAN+rVV10": -0.02, "rev-vdW-DF2": 0.06, "optB88-vdW": 0.09, "spread": "0.11 eV"}, "reaction_energy_with_the_by_product_in_the_gas_eV": {"r²SCAN+rVV10": 1.66, "rev-vdW-DF2": 1.6, "optB88-vdW": 1.86, "spread": "0.26 eV (16%)"}, "vibrations": "calculated", "log10_rate_per_molecule_per_second": {"r²SCAN+rVV10": [-11.3, -7.4, -4.8], "rev-vdW-DF2": [-10.7, -6.9], "optB88-vdW": [-13.8, -9.4, -6.5]}}, "notes_on_the_results": {"doubts": ["The program warned of the cell with 4 molecules (density in vacuum).", "The program warned of the cell with 5 molecules (density in vacuum).", "The program warned of the cell with 6 molecules (density in vacuum).", "The program warned of the cell with 7 molecules (density in vacuum).", "The program warned of the cell with 8 molecules (density in vacuum).", "The program warned of the cell with 9 molecules (density in vacuum).", "The program warned of the layer with a hole (density in vacuum)."]}}, "Si₃N₄": {"no_layer": "No layer was built, since by r²SCAN+rVV10 the whole molecule leaves within a second even at 100 °C, and no reaction that was found would leave a lasting product within an hour at 1 kPa and up to 400 °C."}}, "run_times": {"about": "Measured hours of all the calculations that this pair draws on, most of which other records share. A card is a GPU.", "programs": ["dft", "dft", "PET-MAD-S 1.6.0", "simple-dftd3 1.7"], "r²SCAN+rVV10": {"core_hours": 2352.06}, "rev-vdW-DF2": {"core_hours": 168.51}, "optB88-vdW": {"core_hours": 171.63}, "HSE06-D3(BJ)": {"core_hours": 15.97, "card_hours": 0.05}, "ωB97M-V": {"core_hours": 39.13, "card_hours": 0.09}, "searches, and other runs": {"core_hours": 709.13, "card_hours": 0.2}}}